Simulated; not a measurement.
{"formula": "ZrNiSn", "space_group": "F-43m", "property": "doping limits", "method": {"name": "r²SCAN supercells of the charged native defects, at one k-point, corrected for their size, and set against HSE06's band edges", "program": "VASP 6.6.1, with our DFT code for the band edges and the permittivity, and pydefect 0.10.1 for the correction", "known_error": "Where two crystals' limits differed by 0.75 eV or more, the one with the lower value had reached the higher measured carrier density in 26 of 26 p-type pairs, mostly against three oxides, and 36 of 47 n-type ones, and in wide gaps the limits can be too hopeful by 0.7 eV or more."}, "notes": ["A limit is the Fermi level at which the first of these native defects costs nothing, and says nothing of whether a dopant dissolves or is shallow.", "The remaining notes are on the crystal's structure and ground state.", "In an intermetallic compound, boride, carbide or silicide of a transition metal, the gap in r²SCAN can be too wide as well as too narrow."], "caution": "The crystal's structure or ground state is in some doubt; see the notes after the results.", "values": {"host_band_gap_eV": 0.58, "p_type_limit_above_valence_band_eV": -0.43, "n_type_limit_below_conduction_band_eV": -1.05, "growth_for_these_limits": "the best for each doping"}, "structure": {"cell": {"a": 6.114}, "sites": [["Zr", "4a", 0, 0, 0], ["Ni", "4c", 0.25, 0.25, 0.25], ["Sn", "4b", 0.5, 0.5, 0.5]], "relaxed_in": "r²SCAN", "starting_structure": "a calculated one from the Materials Project"}, "ground_state": {"method": "r²SCAN", "program": "our DFT code", "energy_above_hull_meV_per_atom": 0, "magnetic_order": "none"}, "notes_on_the_results": {"notes": ["The limits are from vacancies of Zr, Ni and Sn; interstitial Zr, Ni and Sn; the antisites Zr on Ni, Zr on Sn, Ni on Zr, Ni on Sn, Sn on Zr and Sn on Ni. Net charges are in brackets, with any spin. The elements' usual charges are no guide here, so each is taken with its electrons paired at growing charges of both signs, up to one that is too great for it, and beyond 4 only as far as its ions' full charges lead. Unpaired electrons are tried where one of those states has a level for them. A listed state needn't be the defect's stable one anywhere in the gap, and at a high charge may include carriers that the host traps beside it. High spins are tried on an added Ni atom, but seldom on those around a defect. A defect that rebuilds its bonds in a way that wasn't calculated may cost less, which would make a limit too hopeful. The supercell has 48 atoms, and its images lie 10.6 Å apart. There, at one mean-value k-point, away from Γ, VASP relaxed 176 defect structures with PBEsol, and then, with r²SCAN, each defect's best at each charge that it held. A relaxation stops, often at its first step in the second functional, once it is predicted to gain under 4 meV more in the first or 8 meV in the second, and that gain is counted. One that runs out of steps may have up to 50 meV left. The size correction (after Kumagai and Oba) uses a static permittivity of 25.", "Aligned by the mean electrostatic potential, HSE06's valence-band top lies 0.13 eV below r²SCAN's, and its conduction-band bottom 0.14 eV below r²SCAN's, whose gap is 0.59 eV with the supercell's settings. These values leave out spin–orbit coupling, which hardly changes the ground state's gap. The chemical potentials are bounded by the crystal's competing phases, calculated in our DFT code with r²SCAN at 0 K. Any lower form of its own formula is ignored.", "p-type limit: −0.43 eV, counted from the valence-band top into the gap, and so inside the band. Only with the Fermi level there would interstitial Zr (4+), interstitial Ni (2+, spin 1) and Sn on Ni (4+) cost nothing. This is in the growth that favours p-type doping most, with chemical potentials, counted from the elements at 0 K, of −0.94 eV for Zr, −0.80 eV for Ni and −0.52 eV for Sn.", "In that growth, with the Fermi level at the valence-band top, the formation energies, in the order in which the donors would pin it, are 1.74 eV for interstitial Zr (4+), 0.87 eV for interstitial Ni (2+, spin 1), 1.74 eV for Sn on Ni (4+), 2.18 eV for interstitial Ni (4+), 1.87 eV for Sn on Ni (3+, spin 1/2), 2.63 eV for interstitial Sn (4+), 4.14 eV for Sn on Zr (5+, spin 1/2), 3.48 eV for Sn on Zr (4+), 5.40 eV for Zr on Sn (6+), 3.79 eV for Zr on Sn (4+, spin 1), 2.96 eV for Sn on Zr (3+, spin 1/2), 1.04 eV for interstitial Ni (+, spin 1/2), 2.18 eV for Sn on Ni (2+), 3.45 eV for Zr on Sn (3+, spin 3/2), 2.59 eV for Sn on Zr (2+, spin 1), 4.03 eV for Ni on Zr (3+, spin 1/2), 6.00 eV for Zr on Ni (4+), 3.22 eV for Zr on Sn (2+, spin 1), 3.54 eV for Ni on Sn (2+), 5.66 eV for Zr on Ni (3+, spin 1/2), 3.84 eV for Ni on Zr (2+), 3.91 eV for the Sn vacancy (2+), 4.62 eV for the Zr vacancy (2+), 2.39 eV for Sn on Zr (+, spin 1/2), 5.66 eV for Zr on Ni (2+), 3.38 eV for Zr on Sn (+, spin 1/2), 3.59 eV for Ni on Sn (+, spin 1/2), 3.96 eV for Ni on Zr (+, spin 5/2), 4.06 eV for the Sn vacancy (+, spin 1/2) and 4.36 eV for the Zr vacancy (+, spin 1/2). Where a defect costs more at a greater charge, by these energies it never takes that charge with the Fermi level in the gap. Interstitial Zr (4+) has 4 Sn at 2.78 Å, 4 Zr at 2.82 Å and 6 Ni at 3.02 Å.", "n-type limit: −1.05 eV, counted from the conduction-band bottom into the gap, and so inside the band. Only with the Fermi level there would the Zr vacancy (4−) and Ni on Sn (4−) cost nothing. This is in the growth that favours n-type doping most, with chemical potentials, counted from the elements at 0 K, of −0.93 eV for Zr, −1.03 eV for Ni and −0.30 eV for Sn, in equilibrium with solid Zr₅Sn₄ from the Materials Project.", "In that growth, with the Fermi level at the conduction-band bottom, the formation energies, in the order in which the acceptors would pin it, are 4.18 eV for the Zr vacancy (4−), 4.18 eV for Ni on Sn (4−), 5.10 eV for the Sn vacancy (4−), 5.32 eV for Ni on Zr (4−), 4.00 eV for the Zr vacancy (3−, spin 1/2), 4.17 eV for Ni on Sn (3−, spin 1/2), 4.88 eV for Ni on Zr (3−, spin 1/2), 3.93 eV for the Zr vacancy (2−, spin 1), 3.99 eV for Ni on Sn (2−, spin 1), 4.52 eV for the Sn vacancy (2−, spin 1), 4.60 eV for Ni on Zr (2−, spin 1), 5.94 eV for Zr on Ni (2−), 3.97 eV for Ni on Sn (−, spin 3/2), 3.97 eV for the Zr vacancy (−, spin 3/2), 4.53 eV for the Sn vacancy (−, spin 1/2), 4.62 eV for Ni on Zr (−, spin 1/2) and 5.97 eV for Zr on Ni (−, spin 1/2). Where a defect costs more at a greater charge, by these energies it never takes that charge with the Fermi level in the gap. Around the Zr vacancy (4−), its 4 nearest Ni (at first 2.65 Å away) move about 0.15 Å outwards, and its 6 nearest Sn (at first 3.06 Å away) move about 0.1 Å inwards.", "The Zr vacancy (4+), the Zr vacancy (3+), the Ni vacancy (2+), the Ni vacancy (+), the Sn vacancy (4+), the Sn vacancy (3+), interstitial Ni (3+), Zr on Sn (8+), Zr on Sn (5+), Zr on Sn (7+), Ni on Zr (4+), Ni on Sn (4+) and Ni on Sn (3+) are left out, since each doesn't hold that charge here, and takes electrons from the valence band or from distant atoms. Interstitial Zr (2+), interstitial Sn (2+), the Ni vacancy (2−), the Ni vacancy (−), the Sn vacancy (3−), interstitial Zr (2−), interstitial Zr (−), interstitial Ni (2−), interstitial Ni (−), interstitial Sn (2−), interstitial Sn (−), Zr on Ni (4−), Zr on Ni (3−), Zr on Sn (2−), Zr on Sn (−), Sn on Zr (2−), Sn on Zr (−), Sn on Ni (2−) and Sn on Ni (−) are left out, since each doesn't hold that charge here, and gives electrons to the conduction band or to distant atoms. Whether a defect holds a charge was tested only in PBEsol or r²SCAN, so a state that is left out might be held with the Fermi level between r²SCAN's band edge and HSE06's. The p-type limit lies beyond r²SCAN's own band edge, so such a state could pin the Fermi level sooner. A hole or an electron in a wide orbital that is made of a band's own states is taken to move with that band's edge from r²SCAN to HSE06. The formation energies above include that change, which is 0.51 eV for the Zr vacancy (2+), 0.25 eV for the Zr vacancy (+, spin 1/2), −0.14 eV for the Sn vacancy (+, spin 1/2), 0.51 eV for interstitial Ni (4+), 0.25 eV for Zr on Sn (4+, spin 1), 0.76 eV for Zr on Sn (6+), 0.13 eV for Zr on Sn (3+, spin 3/2), 0.13 eV for Ni on Zr (3+, spin 1/2), 0.25 eV for Sn on Zr (2+, spin 1), 0.51 eV for Sn on Zr (4+), 0.38 eV for Sn on Zr (3+, spin 1/2), 0.13 eV for Sn on Zr (+, spin 1/2), 0.64 eV for Sn on Zr (5+, spin 1/2), −0.28 eV for Sn on Ni (2+), −0.14 eV for Sn on Ni (3+, spin 1/2), −0.55 eV for the Sn vacancy (2−, spin 1), −0.83 eV for the Sn vacancy (4−), −0.41 eV for the Sn vacancy (−, spin 1/2), −0.55 eV for Zr on Ni (2−), −0.14 eV for Zr on Ni (−, spin 1/2), −0.28 eV for Ni on Zr (4−), −0.55 eV for Ni on Sn (4−) and −0.14 eV for Ni on Sn (3−, spin 1/2). Far inside a band, a charge state that wasn't calculated can form first. So may one that the defect doesn't hold at the band's edge. Such a limit can therefore be too hopeful, by up to about 1 eV.", "The remaining notes are on the crystal's structure and ground state.", "Learned potentials relaxed some other structures of this formula and put them higher, and DFT didn't calculate them, so one may still be lower."]}, "run_times": {"this_property": ["Our DFT code, r²SCAN single point (3 atoms, 6×6×6 k-mesh): 6 s on 4 vCPUs (Intel Xeon Platinum 8259CL).", "Our DFT code, HSE06 single point with band energies (3 atoms, 7×7×7 k-mesh, bands at 2 k-points): 11 s on 16 vCPUs (AMD EPYC).", "Our DFT code, r²SCAN single point with band energies (3 atoms, 7×7×7 k-mesh, bands at 4 k-points): 3 s on 4 vCPUs (AMD EPYC 9R45).", "Our DFT code, r²SCAN DFPT Γ-point phonons, permittivity and Born charges with their ground state (3 atoms, 7×7×7 k-mesh, further k-points of its own for the field's response): 17 s on 4 vCPUs (Intel Xeon Platinum 8488C).", "pydefect, finite-size charge corrections, 245 runs: 2 to 4 s each on 4 vCPUs (AMD EPYC), summing to 12 min.", "Its runs, timed or not, include those on the perfect crystal, and any on an element, but not those behind its hull of competing phases."]}}